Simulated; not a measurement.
{"material": "amorphous SiO₂/largely crystalline HfO₂ with an oxide layer of 50% Nb and 50% Tb", "family": "dipole layers between amorphous silica and largely crystalline hafnia", "design": {"dopant": "Nb", "codopant": "Tb", "share": 50}, "added_cations_1e14_per_cm2": {"Nb": 3.63, "Tb": 3.63}, "method": "Learned potentials made this structure. NEP89 quenched the two films, and PET-MAD relaxed them, and then, with every mass set to 25 u, melted the middle of the stack at 5000 K, held it at 3200 K for 4.5 ps, cooled it to 1400 K in 9 ps and then to 100 K, and relaxed it. r²SCAN in our DFT code at 500 eV (PAW, Γ point, dipole correction) then relaxed it for up to 12 steps, towards 0.12 eV/Å. Atoms tagged 0 stayed where the potentials put them, and those tagged 2 moved as one body. The undoped stacks' and crystalline oxides' values were calculated beforehand in our DFT code, with the same PAW files. A threshold shift is the vacuum step of a blank, which is the same stack with a layer of HfO₂, less this stack's. The learned potential is poor for open 4f shells, so it melted Y in place of Tb, and only the DFT relaxation tells the two apart. There Tb is trivalent, with its 4f electrons held in the core, so their levels are left out of the gap.", "check_against_measurements": "This method missed its check: for six elements, differences between mean shifts were 0.32 V off, where 0.25 was allowed and predicting no change gives 0.44. That supports a large change's direction, and not its size. The other quantities are unchecked. No measured shift was compared for Nb. No measured shift was compared for Tb.", "limits": "There is no silicon channel, gate metal or fixed charge, and the layer was put at the interface by hand. The potentials have no explicit long-range electrostatics. PET-MAD's energies favour large dipoles more than r²SCAN's do, so it probably exaggerates differences between layers. The slab's free faces can set its gap. The melt's height is fixed by an assumed volume for each oxide, which the added thickness mostly repeats.", "note": "This is one small glass. Its step scatters from glass to glass by 0.6 to 1.2 V, depending on the layer, so only the mean of many is a prediction. A state's shares are as our DFT code divides it among the atoms, and another division would give other shares.", "caution": "Some of these results are doubtful; see the notes after them.", "zero_of_the_shifts": "The blank only adds HfO₂ to HfO₂, which should shift nothing, yet its vacuum step lies 0.26 ± 0.05 V from that of the stack with no layer, for an unknown cause. So the zero of these shifts is unsure by about that much, and those from the blank were mostly more negative than the measured ones. This layer's mean shift is negative from the blank and positive from the stack with no layer, so the calculation doesn't show which way it moves a threshold.", "threshold_shift_of_all_cells_V": {"mean": -0.138, "standard_error": 0.072, "cells": 128, "mean_from_the_stack_with_no_layer": 0.127}, "r2SCAN": {"vacuum_step_hafnia_less_silica_eV": -1.489, "slab_gap_eV": 3.528, "highest_filled_state_shares": {"O": 0.96, "Si": 0.0, "Hf": 0.03, "Nb": 0.01, "Tb": 0.01}, "lowest_empty_state_shares": {"O": 0.32, "Si": 0.0, "Hf": 0.09, "Nb": 0.59, "Tb": 0.0}, "threshold_shift_V": 0.138, "largest_force_left_eV_per_angstrom": 0.286, "dopants": {"Nb": {"effective_coordination_number": 4.86, "oxygen_bond_angstrom": 1.932, "share_of_its_oxygens_on_Si": 0.2, "share_of_its_oxygens_on_Hf": 0.55}, "Tb": {"effective_coordination_number": 5.79, "oxygen_bond_angstrom": 2.298, "share_of_its_oxygens_on_Si": 0.16, "share_of_its_oxygens_on_Hf": 0.68}}, "Si_O_Si_bridges": 44, "oxygens_on_one_Si": 8, "O_O_bonds": 0}, "structure_from_the_learned_potentials": {"cell_angstrom": [10.5, 10.5, 29.0], "elements": "O O O O Si O O Si O Si O Si O O O O O Si Si O O Si Si Si O Si O O O Si O O O Si Si O O O Si O Si O O Si O Si O O Si O O O O O Si O O O O O O Si O Si Si O O O Si O O Si O O Hf O O O O O Hf O Hf Hf O O O Hf Hf O Hf Hf O O Hf Hf O O O O O O O O O Hf O O Hf Hf O O O O O O O Hf O O O Hf Hf Hf O Hf Hf O O O Hf O O O Hf O O O Hf O Hf O Hf O O O O O O O O Nb Tb Tb Tb O O Tb O O O Nb Nb O O O O Nb", "tags": "111010101100111010101010011111110101000001110000000000011001110011110001112212122212112122222111111122121221212212112121112111222212211221112122111111111111111111111111", "positions_angstrom": [[3.502, 5.181, 11.656], [7.964, 7.949, 9.769], [3.734, 4.031, 14.15], [5.884, 2.443, 5.335], [0.611, 0.241, 13.8], [0.564, 1.267, 5.25], [10.014, 2.616, 11.893], [8.22, 1.629, 8.135], [8.956, 5.836, 8.648], [4.223, 5.074, 10.194], [4.979, 0.571, 7.1], [3.121, 4.092, 7.518], [7.441, 7.104, 12.168], [0.635, 9.075, 9.788], [1.814, 8.397, 12.075], [8.508, 2.124, 5.095], [9.549, 8.603, 11.814], [9.2, 8.319, 5.712], [1.499, 8.037, 8.855], [8.0, 7.351, 5.106], [5.588, 1.04, 9.635], [5.835, 0.018, 8.353], [8.648, 7.444, 11.189], [1.862, 1.843, 8.612], [3.276, 1.653, 5.466], [4.455, 7.722, 8.91], [8.622, 2.108, 9.641], [3.218, 4.91, 8.92], [7.654, 8.579, 16.549], [2.829, 5.005, 13.145], [0.017, 4.074, 9.771], [0.953, 6.534, 9.189], [7.012, 6.582, 7.383], [10.191, 5.629, 9.646], [3.934, 6.487, 6.005], [3.013, 8.243, 9.411], [9.583, 1.3, 7.332], [5.411, 6.386, 5.31], [4.66, 1.943, 6.284], [0.157, 7.94, 5.063], [6.974, 6.236, 5.782], [0.275, 8.108, 16.731], [3.189, 1.932, 9.499], [10.051, 2.607, 10.269], [1.915, 0.639, 7.52], [9.534, 1.0, 5.728], [1.792, 3.168, 7.65], [2.84, 7.321, 5.145], [8.152, 7.243, 8.343], [7.395, 0.229, 7.947], [2.162, 9.77, 5.259], [4.149, 7.168, 7.446], [7.429, 4.682, 5.463], [3.195, 5.057, 6.23], [1.643, 8.293, 5.642], [1.277, 1.766, 13.837], [4.993, 6.505, 9.873], [9.048, 9.944, 5.461], [7.467, 2.858, 7.377], [6.472, 9.204, 14.227], [5.126, 3.713, 10.146], [0.351, 3.054, 13.264], [4.41, 3.12, 7.374], [1.981, 0.748, 5.875], [4.576, 2.157, 10.301], [0.665, 1.622, 9.655], [5.489, 8.985, 8.76], [3.725, 8.436, 15.31], [7.337, 3.072, 5.769], [9.196, 7.953, 7.315], [1.437, 8.235, 7.239], [0.544, 9.139, 11.424], [10.138, 5.536, 15.88], [0.642, 0.491, 19.813], [2.208, 0.507, 23.509], [0.455, 6.905, 23.933], [9.344, 0.542, 17.836], [2.211, 9.753, 21.925], [7.535, 0.658, 16.123], [5.709, 9.761, 21.922], [9.207, 0.508, 23.507], [5.708, 7.234, 22.122], [9.352, 10.172, 19.817], [5.708, 0.51, 23.506], [6.027, 6.313, 19.119], [9.092, 3.426, 18.106], [5.708, 1.984, 22.116], [7.684, 1.765, 17.805], [7.459, 8.347, 22.405], [7.459, 4.465, 23.878], [5.708, 5.76, 23.51], [0.46, 3.093, 22.407], [3.959, 4.464, 23.882], [0.448, 3.321, 20.281], [7.447, 7.505, 18.237], [4.122, 1.976, 13.823], [4.041, 6.198, 16.917], [3.954, 3.226, 20.255], [1.531, 5.895, 17.953], [3.716, 0.517, 19.278], [0.458, 4.463, 23.878], [9.209, 7.229, 22.113], [2.273, 8.293, 18.454], [7.461, 6.907, 23.932], [7.629, 0.761, 19.756], [7.459, 3.097, 22.405], [2.208, 7.226, 22.119], [7.289, 8.631, 20.135], [3.957, 8.345, 22.409], [9.37, 4.467, 19.86], [7.458, 9.715, 23.88], [0.457, 9.712, 23.876], [7.432, 3.725, 20.227], [2.208, 1.976, 22.118], [3.705, 5.714, 19.855], [4.097, 8.651, 20.302], [3.956, 6.906, 23.937], [5.534, 4.486, 19.819], [9.209, 1.979, 22.118], [7.556, 3.32, 16.083], [2.472, 3.262, 18.066], [2.112, 4.435, 19.62], [3.958, 3.096, 22.407], [4.124, 7.215, 18.635], [5.856, 0.834, 18.07], [2.223, 9.833, 19.862], [2.208, 5.756, 23.511], [5.708, 4.512, 21.924], [3.958, 1.656, 23.933], [3.96, 9.714, 23.882], [4.023, 2.074, 17.966], [7.457, 1.658, 23.931], [9.206, 9.756, 21.922], [4.117, 1.451, 16.052], [5.77, 10.017, 19.728], [9.209, 4.506, 21.921], [0.458, 1.654, 23.936], [0.504, 8.485, 20.285], [9.325, 9.582, 16.448], [5.549, 8.702, 18.092], [9.208, 5.759, 23.505], [9.258, 8.58, 18.542], [0.459, 8.342, 22.404], [2.21, 4.505, 21.926], [9.697, 0.187, 14.65], [1.406, 4.221, 12.931], [9.055, 6.051, 18.472], [5.988, 2.183, 14.028], [0.436, 5.866, 20.086], [9.68, 3.286, 14.318], [1.461, 9.551, 14.459], [3.104, 8.786, 13.541], [2.025, 6.879, 15.974], [5.548, 9.968, 16.08], [5.399, 4.748, 15.922], [5.483, 3.534, 17.984], [0.456, 0.074, 12.183], [8.042, 1.88, 14.398], [9.611, 6.155, 11.073], [7.227, 5.9, 16.758], [4.236, 2.013, 11.857], [0.416, 7.271, 18.704], [8.756, 4.785, 16.682], [2.562, 6.404, 13.916], [3.816, 10.462, 13.517], [5.892, 6.165, 14.412], [4.538, 7.965, 12.479], [6.113, 7.63, 13.382]]}, "structure_after_r2SCAN": {"cell_angstrom": [10.5, 10.5, 29.0], "elements": "O O O O Si O O Si O Si O Si O O O O O Si Si O O Si Si Si O Si O O O Si O O O Si Si O O O Si O Si O O Si O Si O O Si O O O O O Si O O O O O O Si O Si Si O O O Si O O Si O O Hf O O O O O Hf O Hf Hf O O O Hf Hf O Hf Hf O O Hf Hf O O O O O O O O O Hf O O Hf Hf O O O O O O O Hf O O O Hf Hf Hf O Hf Hf O O O Hf O O O Hf O O O Hf O Hf O Hf O O O O O O O O Nb Tb Tb Tb O O Tb O O O Nb Nb O O O O Nb", "tags": "111010101100111010101010011111110101000001110000000000011001110011110001112212122212112122222111111122121221212212112121112111222212211221112122111111111111111111111111", "positions_angstrom": [[3.472, 5.143, 11.537], [7.99, 8.028, 9.728], [3.387, 4.012, 14.011], [5.884, 2.443, 5.335], [0.579, 0.451, 13.611], [0.564, 1.267, 5.25], [9.809, 2.673, 11.894], [8.22, 1.629, 8.135], [8.936, 5.846, 8.701], [4.26, 5.051, 10.135], [4.979, 0.571, 7.1], [3.121, 4.092, 7.518], [7.453, 7.062, 12.049], [0.614, 9.066, 9.739], [1.714, 8.494, 12.089], [8.508, 2.124, 5.095], [9.484, 8.784, 11.789], [9.2, 8.319, 5.712], [1.51, 8.025, 8.841], [8.0, 7.351, 5.106], [5.597, 1.022, 9.642], [5.835, 0.018, 8.353], [8.668, 7.555, 11.156], [1.862, 1.843, 8.612], [3.276, 1.653, 5.466], [4.46, 7.717, 8.91], [8.595, 2.114, 9.642], [3.234, 4.915, 8.895], [8.053, 8.396, 16.087], [2.684, 5.053, 12.949], [-0.015, 4.12, 9.834], [0.985, 6.509, 9.123], [7.012, 6.582, 7.383], [10.21, 5.683, 9.66], [3.934, 6.487, 6.005], [3.016, 8.225, 9.424], [9.583, 1.3, 7.332], [5.411, 6.386, 5.31], [4.66, 1.943, 6.284], [0.157, 7.94, 5.063], [6.974, 6.236, 5.782], [0.558, 7.9, 16.349], [3.183, 1.915, 9.503], [10.006, 2.644, 10.262], [1.915, 0.639, 7.52], [9.534, 1.0, 5.728], [1.792, 3.168, 7.65], [2.84, 7.321, 5.145], [8.152, 7.243, 8.343], [7.395, 0.229, 7.947], [2.162, 9.77, 5.259], [4.149, 7.168, 7.446], [7.429, 4.682, 5.463], [3.195, 5.057, 6.23], [1.643, 8.293, 5.642], [1.142, 2.004, 13.723], [5.035, 6.485, 9.846], [9.048, 9.944, 5.461], [7.467, 2.858, 7.377], [6.43, 8.982, 14.078], [5.14, 3.673, 10.141], [0.211, 3.259, 13.164], [4.41, 3.12, 7.374], [1.981, 0.748, 5.875], [4.574, 2.123, 10.299], [0.653, 1.688, 9.664], [5.485, 8.986, 8.757], [3.612, 8.317, 15.198], [7.337, 3.072, 5.769], [9.196, 7.953, 7.315], [1.437, 8.235, 7.239], [0.502, 9.242, 11.36], [10.731, 5.228, 15.701], [0.789, 0.28, 19.332], [2.42, 0.366, 23.158], [0.668, 6.765, 23.582], [9.333, 0.357, 17.392], [2.424, 9.613, 21.574], [7.302, 0.619, 15.68], [5.921, 9.62, 21.57], [9.419, 0.367, 23.156], [5.921, 7.093, 21.771], [9.458, 10.026, 19.426], [5.92, 0.37, 23.154], [6.33, 6.124, 18.64], [9.321, 3.295, 17.687], [5.92, 1.843, 21.764], [7.706, 1.613, 17.38], [7.672, 8.207, 22.054], [7.671, 4.324, 23.527], [5.92, 5.619, 23.159], [0.672, 2.952, 22.056], [4.172, 4.324, 23.53], [0.65, 3.197, 19.933], [7.746, 7.333, 17.741], [4.041, 2.06, 13.819], [4.279, 5.957, 16.646], [4.197, 3.079, 19.901], [1.814, 5.696, 17.845], [3.863, 0.37, 19.028], [0.67, 4.322, 23.527], [9.421, 7.088, 21.761], [2.478, 8.097, 18.148], [7.674, 6.767, 23.581], [7.76, 0.622, 19.431], [7.671, 2.957, 22.053], [2.42, 7.085, 21.768], [7.564, 8.491, 19.746], [4.169, 8.205, 22.058], [9.564, 4.306, 19.469], [7.671, 9.575, 23.529], [0.669, 9.572, 23.524], [7.67, 3.582, 19.894], [2.421, 1.836, 21.766], [4.013, 5.579, 19.571], [4.327, 8.484, 19.95], [4.168, 6.765, 23.586], [5.796, 4.379, 19.479], [9.422, 1.838, 21.766], [7.676, 3.103, 15.839], [2.598, 3.135, 17.816], [2.332, 4.337, 19.347], [4.17, 2.956, 22.056], [4.38, 7.053, 18.292], [5.934, 0.651, 17.782], [2.388, 9.658, 19.505], [2.42, 5.616, 23.159], [5.92, 4.371, 21.572], [4.17, 1.516, 23.582], [4.172, 9.574, 23.531], [4.168, 2.002, 17.851], [7.669, 1.517, 23.579], [9.418, 9.616, 21.571], [4.158, 1.498, 15.883], [5.982, 9.822, 19.379], [9.421, 4.365, 21.57], [0.67, 1.514, 23.585], [0.694, 8.324, 19.972], [9.704, 9.355, 16.059], [5.802, 8.523, 17.696], [9.42, 5.618, 23.153], [9.526, 8.428, 18.154], [0.671, 8.202, 22.053], [2.423, 4.364, 21.575], [9.647, 0.276, 14.373], [1.183, 4.424, 12.67], [9.333, 5.91, 18.101], [5.839, 2.719, 14.011], [0.574, 5.754, 19.885], [9.517, 3.509, 14.249], [1.522, 9.9, 14.352], [3.065, 8.85, 13.495], [2.217, 6.504, 15.774], [5.388, 9.953, 15.782], [5.728, 4.505, 15.622], [5.766, 3.323, 17.728], [0.511, 0.241, 11.996], [7.871, 1.862, 14.041], [9.731, 6.342, 11.062], [7.672, 5.7, 16.202], [4.25, 1.895, 11.846], [0.609, 7.073, 18.481], [9.158, 4.506, 16.155], [2.517, 6.501, 13.605], [4.04, 10.451, 13.711], [5.669, 6.037, 14.085], [4.428, 8.151, 12.276], [5.976, 7.534, 13.124]]}, "notes_on_the_results": {"known_limit": "Where our DFT code holds a lanthanide's 4f shell in the core, it uses pslibrary's PAW files with an added f projector. That projector was set by agreement with VASP, so a repeat in VASP isn't wholly independent. "}, "run_times": ["melt and quench of 2 cells with the learned potential PET-MAD, 64 runs (168 atoms): 2,110 to 5,756 s each on 4 vCPUs (AMD EPYC, Intel Xeon).", "r²SCAN relaxation in our DFT code, 128 runs (168 atoms): 141 to 1,227 s each on 16 vCPUs (AMD EPYC, Intel Xeon).", "HSE06 single point in our DFT code, 4 runs (168 atoms): 643 to 1,823 s each on 16 vCPUs (AMD EPYC, Intel Xeon)."]}